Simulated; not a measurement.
{"formula": "CsRbUSe3", "space_group": "C2/c", "property": "magnetic ground state among collinear orders", "method": {"name": "r²SCAN+rVV10", "program": "dft", "known_error": "On compounds of Ce, Yb and the actinides in our tests, it told rightly whether a magnet has a net moment or is an antiferromagnet in 29 of 41, and gave moments to 30 of 43 that have no magnetic order. Its competing phases and elements may have used any of our builds. Put on one zero, their energies agreed within 0.13 meV per atom in nine of ten, but about one magnetic run in fifty ended in another state."}, "notes": ["The moments are spins alone, and a site's is that within a sphere whose radius is about 0.4 of its atom's shortest bond.", "A label such as Se1 counts that element's sites, in the structure's order.", "The values with spin–orbit coupling rest on a further run, with no atom moved and the spins started along c. All the others leave it out. A small change in an actinide's spin doesn't show that the coupling matters little.", "A partly filled 5f shell has several states in r²SCAN, and a calculation can end in one that is up to 0.1 eV per atom above the lowest, with another gap and another ranking of the magnetic orders.", "The moments on uranium are the spins alone, without the orbital moment, which opposes the spin and is usually as large or larger. The real moments on uranium, and their order, may be quite different, or they may vanish.", "r²SCAN puts the filled 5f levels of uranium too high and the empty ones too low, so the real gap may be much wider than r²SCAN's.", "With spin–orbit coupling a gap in r²SCAN+rVV10 is usually too narrow, so it needn't be nearer the real one than the gap without."], "caution": "Some of these results are doubtful; see the notes after them.", "values": {"magnetic_order": "antiferromagnetic", "kind_of_order_is_decided_in_this_method": true, "net_moment_μB_per_formula_unit": 0.0, "site_moments_μB": {"U": [1.93, -1.93], "Se1": [0.06, -0.06]}, "with_spin_orbit": {"sizes_of_spin_moments_μB": {"U": 1.81}}, "without_it_on_the_same_k_points": {"sizes_of_spin_moments_μB": {"U": 1.93}}, "list_of_orders": [{"order": "the ground state's order (spins opposed in all of the U–U pairs at 4.14 Å, all at 7.79 Å and half at 7.97 Å)", "energy_meV_per_magnetic_atom": -0.5}, {"order": "spins opposed in half of the U–U pairs at 4.14 Å, none at 7.79 Å and half at 7.97 Å", "energy_meV_per_magnetic_atom": -0.4}, {"order": "spins opposed in half of the U–U pairs at 4.14 Å, all at 7.79 Å and none at 7.97 Å", "energy_meV_per_magnetic_atom": -0.4}, {"order": "spins opposed in half of the U–U pairs at 4.14 Å, all at 7.79 Å and all at 7.97 Å", "energy_meV_per_magnetic_atom": -0.3}, {"order": "parallel spins", "energy_meV_per_magnetic_atom": 0}]}, "structure": {"cell": {"a": 7.792, "b": 16.533, "c": 7.523, "beta": 106.79}, "sites": [["Cs", "4e", 0, 0.251, 0.25], ["Rb", "4e", 0, 0.5892, 0.25], ["U", "4e", 0, 0.9477, 0.25], ["Se", "4e", 0, 0.7867, 0.25], ["Se", "8f", 0.2175, 0.0543, 0.5074]], "relaxed_in": "r²SCAN+rVV10", "starting_structure": "a calculated one from the Alexandria database"}, "ground_state": {"method": "r²SCAN+rVV10", "program": "dft", "energy_above_hull_meV_per_atom": 82}, "notes_on_the_results": {"notes": ["By their coarse meshes of k-points, the list's energies can be several meV off.", "The lowest orders that were compared lie within 1 meV per magnetic atom of each other, so in this method the crystal would order only below about 10 K, if at all, unless other pairs of spins couple more strongly.", "Spins are opposed in all of the U–U pairs at 4.14 Å. The spins form alternating (1 1 −2) layers, 3.6 Å apart.", "This is the lowest state found from 16 collinear starts. The list's distances and energies, per U, are from rougher runs with fewer k-points, on the structure relaxed from parallel spins. With the full k-points, and relaxed only where that promised a gain, this state lies 0.5 meV per U below parallel spins. Relaxing this order promised next to no gain, so its structure is the one to which the parallel start relaxed. The list leaves out further states, from −0.2 up.", "The ground state's band edges weren't searched for again with spin–orbit coupling, so its gap with that may be too wide."]}}